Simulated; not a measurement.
{"formula": "La3GaO6", "space_group": "Cmc2_1", "property": "point defect", "of": {"defect": "interstitial O"}, "method": {"name": "r²SCAN supercell at one k-point, searched from several starting structures in PBEsol, relaxed in VASP, given its energies by single points in our DFT code, corrected for its size, and set against HSE06's band edges", "program": "VASP 6.6.1 for the supercells' structures, with our DFT code for their energies, our DFT code for the band edges and the permittivity, and pydefect 0.10.1 for the correction", "known_error": "This sort of defect wasn't checked systematically, but donors' levels deeper than 0.1 eV were 0.4 eV from measured ones on average, and anion vacancies' 0.6 eV; formation energies were 0.5 eV off for Schottky and Frenkel pairs, nearly all in halides, and a like calculation of neutral oxygen vacancies was 0.8 eV off. All those tests but the oxygen vacancies' had VASP's energies for the supercells, and not our DFT code's. The cells weren't relaxed again in our DFT code, which would usually change the energies only slightly. A capture's relaxation and emission peak are more sensitive to that."}, "notes": ["Charges from +2 to −2 were calculated, in a supercell of 60 atoms whose images lie 9.5 Å apart. There, at one mean-value k-point, away from Γ, VASP relaxed 20 defect structures with PBEsol, and then, with r²SCAN, the best at each charge that the defect held. A relaxation stops, often at its first step in the second functional, once it is predicted to gain under 4 meV more in the first or 8 meV in the second, and that gain is counted. One that runs out of steps may have up to 50 meV left. The size correction (after Kumagai and Oba) uses a static permittivity of 16.4 to 18.5 by axis.", "The remaining notes are on the crystal's structure and ground state.", "The gap in r²SCAN is typically 20 to 30% too narrow, by our tests."], "caution": "Some of these results are doubtful; see the notes after them.", "values": {"host_band_gap_eV": 5.48, "stable_charges": [2, 1, 0, -2], "transition_levels": [{"charges": "+2/+1", "above_valence_band_eV": 0.81, "below_conduction_band_eV": 4.67}, {"charges": "+1/0", "above_valence_band_eV": 0.97, "below_conduction_band_eV": 4.51}, {"charges": "0/-2", "above_valence_band_eV": 2.4, "below_conduction_band_eV": 3.08}], "formation_energy_with_fermi_level_at_valence_band_top_eV": {"+2": 0.21, "+1": 1.02, "0": 1.99, "-1": 4.49, "-2": 6.79}, "formation_energy_with_fermi_level_in_mid_gap_eV": 1.31, "growth_for_these_energies": {"favours_the_defect": "most", "chemical_potentials_from_elements_at_0_K_eV": {"O": -1.1}, "in_equilibrium_with": ["O₂ gas at 1000 K and 1 bar"]}, "opposite_growth": {"chemical_potentials_from_elements_at_0_K_eV": {"O": -3.87}, "in_equilibrium_with": ["elemental Ga", "solid La₂O₃ from the Materials Project"], "adds_to_formation_energy_eV": 2.77}, "unpaired_electrons": {"+2": 0, "+1": 1, "0": 0, "-2": 0}, "capture_of_a_carrier": {"charge_before": 0, "captures": "electron", "zero_phonon_line_eV": 2.98, "relaxation_energy_eV": null, "mean_phonon_energy_meV": null, "huang_rhys_factor": null, "classical_barrier_to_nonradiative_capture_eV": null, "emission_peak_if_radiative_eV": null, "emission_width_at_300_K_eV": null}}, "structure": {"cell": {"a": 9.404, "b": 11.829, "c": 5.684}, "sites": [["La", "4a", 0, 0.1053, 0], ["La", "8b", 0.1937, 0.3929, 0.0375], ["Ga", "4a", 0, 0.3085, 0.5752], ["O", "4a", 0, 0.286, 0.2537], ["O", "4a", 0, 0.4547, 0.6992], ["O", "8b", 0.1516, 0.2402, 0.7365], ["O", "8b", 0.159, 0.0114, 0.2719]], "relaxed_in": "r²SCAN", "starting_structure": "a calculated one from the Materials Project"}, "ground_state": {"method": "r²SCAN", "program": "our DFT code", "energy_above_hull_meV_per_atom": 0, "magnetic_order": "none"}, "notes_on_the_results": {"notes": ["Aligned by the mean electrostatic potential, HSE06's valence-band top lies 0.68 eV below r²SCAN's, and its conduction-band bottom 0.35 eV above r²SCAN's, whose gap is 4.45 eV with the supercell's settings. Unless it is said below, a deep level stays put while those edges move, so its depth changes by that edge's shift.", "The formation energies and levels are from single points in our DFT code with r²SCAN, at the same k-point, on the structures that VASP relaxed: the perfect cell's and the defect's at charges of +2, +1, 0, −1 and −2. The elements' energies are our DFT code's too, as the chemical potentials are. The structures, the spins, the orbitals that decide which states count and the relaxation that follows a capture are VASP's. So are r²SCAN's own gap and band edges above, and the energy by which the perfect crystal traps a carrier, which therefore compares only roughly with the energies here.", "The level (0/−2) takes more than one electron at once (negative U), and there the charge −1 lies 0.10 eV higher.", "At a charge of −2, it has 1 Ga at 1.94 Å and 5 La at 2.64 to 2.82 Å. At a charge of 0, it has 1 O at 1.49 Å. At a charge of +1, with one unpaired electron and 79% of the atoms' spin on three O, it has 1 O at 1.42 Å. At a charge of +2, it has 2 O at 1.48 Å.", "From its element at 0 K, whatever else that would form, it costs 1.10 eV less.", "At a charge of 0 the defect can capture an electron from the conduction-band bottom, which frees 2.98 eV. The energy that the atoms then give to phonons is uncertain, since before they move the captured carrier may lie partly in a band, so it isn't given, and nor is what follows from it. Any error in HSE06's gap passes into these energies. This capture is at the level (0/−1), 2.50 eV above the valence-band top and 2.98 eV below the conduction-band bottom. That isn't among the levels above, since the state at a charge of −1 misses being stable by 0.10 eV where it comes nearest. In that state, with one unpaired electron and 59% of the atoms' spin on one O, it has 1 Ga at 2.08 Å, 2 O at 2.39 Å and 3 La at 2.48 to 2.67 Å. The electron is taken from its band's edge, though by this method it first traps itself in this crystal, by 0.50 eV, which would lower the zero-phonon line by as much.", "Much of the conduction-band bottom lies on La, whose 4f levels r²SCAN misplaces, so the defect's levels are less sure than usual.", "O₂ is taken as no richer than at 1000 K and 1 bar, and all else is at 0 K. With the Fermi level less than 2.09 eV below the conduction-band bottom its energy is below zero, so it would form until it had pushed the Fermi level back.", "By this method, the last hole at a charge of +2 is bound hardly more deeply, if at all, than one that traps itself in the perfect crystal, which gains 0.64 eV with its self-interaction avoided. So it may belong or pass to the host, and that charge may not be stable. The charge +1 is stable by only 0.08 eV, which is within this method's error, so it may not be stable at all. Each charge's spin was chosen at a k-point that splits degenerate levels, and in PBEsol unless another came close there, so a higher one may be the true one. Only its likeliest places were calculated, so a lower one may have been missed. Only the nearest neighbours are listed, so longer bonds may be left out. HSE06 often makes so wide a gap too narrow, by a few tenths of an eV or, in the widest, by over 2 eV, so levels may lie further from one edge or both than is given, and one just inside the true gap may be missed. The edges' error also passes into the formation energies of charged states, and of those with a shallow or localised carrier."]}, "run_times": {"this_property": ["Our DFT code, r²SCAN single point, 7 runs: from 17 s (20 atoms, 32 k-points) to 53 s (61 atoms, 1 k-point, spin-polarised, charged cell) on 4 vCPUs, summing to 3.6 min.", "Our DFT code, HSE06 single point with band energies (20 atoms, 16 k-points, bands at 1 k-point): 1.8 min on 16 vCPUs (AMD EPYC).", "Our DFT code, r²SCAN single point with band energies (20 atoms, 54 k-points, bands at 4 k-points): 24 s on 4 vCPUs (AMD EPYC).", "Our DFT code, r²SCAN DFPT Γ-point phonons, permittivity and Born charges with their ground state (20 atoms, 32 k-points, further k-points of its own for the field's response): 55 s on 16 vCPUs (AMD EPYC).", "pydefect, finite-size charge corrections, 19 runs: 2 to 3 s each on 4 vCPUs, summing to 42 s.", "Its runs, timed or not, include those on the perfect crystal, and any on an element, but not those behind its hull of competing phases."]}}